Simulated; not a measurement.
{"formula": "Rb3AsSe16", "space_group": "Fd-3", "property": "relaxed structure and formation energy", "method": {"name": "r²SCAN+rVV10", "program": "dft"}, "notes": ["A learned potential took the relaxation's first steps, and DFT finished it. No distortion of lower symmetry was looked for, except any that an order of spins or orbitals brings, so the crystal may be unstable against one.", "The hull is built from a list of measured and predicted phases of these elements, in the same method. Most of those were relaxed by a learned potential and then loosely by DFT, which in a few left the potential's cell as it was.", "A label such as Rb1 counts that element's sites, in the structure's order.", "The formation energy is relative to bcc Rb, grey As and trigonal Se.", "Our list of phases has no other structure of this formula, so none was compared.", "The gap in r²SCAN+rVV10 is typically 20 to 30% too narrow, by our tests."], "values": {"formation_energy_eV_per_atom": -0.41, "energy_above_hull_meV_per_atom": 0, "cohesive_energy_eV_per_atom": 2.85, "band_gap_eV": 1.26, "gap_is_direct": false, "least_direct_gap_eV": 1.27, "density_g_per_cm3": 4.58, "volume_Å3_per_atom": 28.9, "magnetic_order": "none", "dimensions_of_bonding": 3, "is_polar": false, "nearest_neighbours_Å": {"As–Se": 2.33, "Se–Se": 2.39, "Rb–Se": 3.58}, "neighbours": {"Rb1": "12 Se at 3.77 Å [RbSe₁₂ icosahedron]", "Rb2": "12 Se (6 at 3.58 and 6 at 3.77 Å) and 2 As at 3.61 Å", "As": "4 Se at 2.33 Å and 4 Rb at 3.61 Å", "Se1": "1 As at 2.33 Å and 3 Rb at 3.58 Å", "Se2": "2 Se at 2.39 Å (103° apart) and 2 Rb at 3.77 Å"}, "lowest_mixture_of_other_formulas": [{"formula": "Se", "share_of_atoms": 0.4}, {"formula": "Rb2Se5", "space_group": "P2_12_12_1", "share_of_atoms": 0.35, "formation_energy_eV_per_atom": -0.71, "structure_is_from": "the Materials Project"}, {"formula": "RbAsSe3", "space_group": "P2_1", "share_of_atoms": 0.25, "formation_energy_eV_per_atom": -0.589, "structure_is_by_analogy": true}], "energy_above_that_mixture_meV_per_atom": -14}, "structure": {"origin_choice": 2, "cell": {"a": 16.659}, "sites": [["Rb", "8a", 0.125, 0.125, 0.125], ["Rb", "16d", 0.5, 0.5, 0.5], ["As", "8b", 0.625, 0.625, 0.625], ["Se", "32e", 0.2944, 0.2944, 0.2944], ["Se", "96g", 0.0119, 0.1122, 0.9291]], "relaxed_in": "r²SCAN+rVV10", "before_relaxation": {"source": "a calculated one from the Materials Project", "space_group": "Fd-3", "origin_choice": 2, "cell": {"a": 16.942}, "sites": [["Rb", "8a", 0.125, 0.125, 0.125], ["Rb", "16d", 0.5, 0.5, 0.5], ["As", "8b", 0.625, 0.625, 0.625], ["Se", "32e", 0.2956, 0.2956, 0.2956], ["Se", "96g", 0.0093, 0.1113, 0.9313]]}}, "notes_on_the_results": {"notes": ["The relaxed crystal is itself among the listed phases, one from the Materials Project, and the Materials Project or the COD lists a sample in its space group.", "No moments survive from a start with parallel spins.", "The band gap is indirect, from a point near k = (0.6, 0, 0) to a point near k = (0.83, 0, 0). At their nearest, the two edges' k-points lie 0.09 Å⁻¹ apart. The least direct gap lies at a point near k = (0.67, 0, 0). Here k is in the reciprocal axes of the conventional cell."], "on_the_method": {"known_error": "On compounds with a large volume per atom in our tests, it missed measured formation enthalpies by 0.06 eV per atom and volumes by 1.7% on average. Its competing phases and elements may have used any of our builds. Put on one zero, their energies agreed within 0.13 meV per atom in nine of ten, but about one magnetic run in fifty ended in another state."}}, "run_times": {"relaxation_and_ground_state": ["The learned potential PET-MAD, first guess at the structure, which DFT may not use (40 atoms): 11 s on 4 vCPUs (AMD EPYC).", "r²SCAN+rVV10 single point, 2 runs (40 atoms): 13 s (4×4×4 k-mesh) and 14 s (2×2×2 k-mesh, spin-polarised) on 16 vCPUs (AMD EPYC).", "r²SCAN+rVV10 relaxation (40 atoms, 2×2×2 k-mesh, 6 steps): 19 s on 16 vCPUs (AMD EPYC).", "r²SCAN+rVV10 single point with band energies, 3 runs (40 atoms, 2×2×2 k-mesh): from 11 s (bands at 8 k-points) to 58 s (bands at 14 k-points) on 16 vCPUs, summing to 82 s.", "Together these used 35 vCPU-minutes."]}}